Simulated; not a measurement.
{"formula": "SrBe2N2", "space_group": "I4/mcm", "property": "refractive index and optical absorption", "method": {"name": "r²SCAN by independent particles, moved to HSE06's gap, without excitons, local fields, phonons or spin–orbit coupling", "program": "dft", "known_error": "In our tests on 54 crystals with direct gaps over 1.2 eV, it missed the refractive index measured below the gap by 3% on average, while Abbe numbers were about a quarter too high, and absorption near the edge was often only half the measured."}, "notes": ["The onsets share the error of HSE06's gap. In our tests on 150 semiconductors to which it gave 1 to 4 eV, HSE06 missed the measured gap by 0.3 eV on average, and was up to about 1 eV too narrow in ionic ones.", "Coordinates of k are in the reciprocal axes of the conventional cell.", "The remaining notes are on the crystal's structure and ground state.", "The gap in r²SCAN is typically 20 to 30% too narrow, by our tests."], "values": {"refractive_index_at_long_wavelengths": 2.1, "electronic_permittivity": 4.4, "refractive_index_at_589_nm": 2.17, "refractive_index_at_589_nm_by_polarisation": {"across c": 2.14, "along c": 2.22}, "birefringence_at_long_wavelengths": 0.07, "birefringence_at_589_nm": 0.08, "abbe_number": 20, "onset_of_direct_absorption_at_1_per_μm_eV": 4.02, "onset_above_band_gap_eV": 0.95, "onset_of_direct_absorption_at_10_per_μm_eV": 4.16, "direct_absorption_at_589_nm_per_μm": 0, "efficiency_of_an_ideal_solar_cell_0.5_μm_thick_by_direct_absorption_percent": 1.1}, "structure": {"cell": {"a": 5.598, "c": 7.564}, "sites": [["Sr", "4a", 0, 0, 0.25], ["Be", "8h", 0.127, 0.627, 0], ["N", "8h", 0.3321, 0.8321, 0]], "relaxed_in": "r²SCAN", "starting_structure": "a measured one from the Crystallography Open Database"}, "ground_state": {"method": "r²SCAN", "program": "dft", "energy_above_hull_meV_per_atom": 0, "magnetic_order": "none"}, "notes_on_the_results": {"notes": ["Every transition is moved up by 0.73 eV, which makes the least direct gap 3.19 eV, as in HSE06. The band gap in HSE06 is 3.06 eV, and without phonons nothing is absorbed between the two.", "The transition across r²SCAN's least direct gap, at a point near k = (0.05, 0.04, 0), is weak: its Kane energy 2|p|²/m is 0.14 eV, as a mean over polarisations (0.20 across c and 0.00 along c). The first transition at that point whose mean Kane energy is 1 eV or more lies 1.99 eV higher.", "Direct absorption that is under 1 per μm, but can still matter in a thick piece, begins at the least direct gap of 3.19 eV.", "Some polarisation reaches 1 per μm at 3.58 eV, and at 4.04 eV all of them do, a spread of 0.47 eV. By axis, it is first reached at 3.58 eV across c and 4.04 eV along c. In between, the strongest absorption falls back to 1.2 per μm, at 4.00 eV.", "Up to 10 eV, the mean ε₂, smoothed, has peaks of 3.7 at 4.8 eV, 6.1 at 8.3 eV and 6.4 at 9.0 eV.", "Sunlight (AM1.5G) offers 1.5 mA/cm² above the band gap of 3.06 eV, of which a film 500 nm thick on a mirror, with no reflection at its front, absorbs 0.4 by direct transitions. With only the radiative loss of a perfect absorber with that gap, a film's efficiency would be 1.1%."]}, "run_times": {"this_property": ["HSE06 single point with band energies (10 atoms, 75 k-points, bands at 7 k-points): 12 s on 16 vCPUs (AMD EPYC).", "r²SCAN single point with independent-particle optics, 2 runs (10 atoms, 5×5×5 k-mesh): 6 s (1 k-point for the optics, 25 empty bands) and 36 s (38 empty bands) on 4 vCPUs (AMD EPYC).", "Together these used 6.0 vCPU-minutes."]}}